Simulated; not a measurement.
{"formula": "Rb2Pd3S4", "space_group": "Fmmm", "property": "Bader charges", "method": {"name": "r²SCAN, with Bader's analysis of the density", "program": "our DFT code", "known_error": "In our tests on over 100 crystals, our DFT code's and VASP's mean charges of an element differed by 0.01 e in the median, and by about 0.3 e at most, in perchlorates, where our DFT code's match a calculation with all the electrons."}, "notes": ["A Bader charge is not an oxidation state: in a salt it's usually smaller, and in an alloy it also counts how the atoms share the space.", "Our own script averages the atoms' charges, and gives any maximum of the density on a bond between two like atoms of a non-metal or metalloid to those atoms.", "The remaining notes are on the crystal's structure and ground state.", "The gap in r²SCAN is typically 20 to 30% too narrow, by our tests."], "structure": {"cell": {"a": 6.27, "b": 10.602, "c": 13.542}, "sites": [["Rb", "8i", 0, 0, 0.3412], ["Pd", "4a", 0, 0, 0], ["Pd", "8e", 0.25, 0.25, 0], ["S", "16m", 0, 0.168, 0.1135]], "relaxed_in": "r²SCAN", "starting_structure": "a calculated one from the Materials Project"}, "values": {"mean_charges_e": {"Rb": 0.84, "Pd": 0.27, "S": -0.62}, "mean_basin_volumes_Å3": {"Rb": 28.5, "Pd": 19.4, "S": 27.4}}, "ground_state": {"method": "r²SCAN", "program": "our DFT code", "energy_above_hull_meV_per_atom": 0, "magnetic_order": "none"}, "run_times": {"this_property": ["Our DFT code, r²SCAN single point with Bader charges (9 atoms, 192 k-points): 8 s on 4 vCPUs (AMD EPYC)."]}}